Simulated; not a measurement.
{"formula": "Fe2PSe3", "space_group": "Pm", "property": "altermagnetism and spin splitting", "method": {"name": "r²SCAN", "program": "dft", "known_error": "Its classing of a given order agreed with a second analysis for all 137 antiferromagnets in our tests, so it is as sure as the calculated order and structure."}, "notes": ["The remaining notes are on the crystal's structure and ground state.", "Without a U, r²SCAN can turn an insulating sulfide or selenide with moments into a metal, as r²SCAN did GaV₄S₈ in our tests, though most such metals had no gap in HSE06 either.", "r²SCAN can give a metal moments that are too large, or that the real one lacks, and can choose the wrong order."], "values": {"is_altermagnet": false, "largest_spin_moment_within_a_sphere_μB": 1.08}, "structure": {"cell": {"a": 4.784, "b": 3.458, "c": 5.733, "beta": 90.04}, "sites": [["Fe", "1a", 0, 0, 0], ["Fe", "1b", 0.4824, 0.5, 0.486], ["P", "1a", 0.1946, 0, 0.3544], ["Se", "1a", 0.8071, 0, 0.615], ["Se", "1b", 0.2875, 0.5, 0.8626], ["Se", "1b", 0.7074, 0.5, 0.1233]], "relaxed_in": "r²SCAN", "starting_structure": "a calculated one from the Open Quantum Materials Database"}, "ground_state": {"method": "r²SCAN", "program": "dft", "energy_above_hull_meV_per_atom": 76, "magnetic_order": "antiferromagnetic"}, "notes_on_the_results": {"notes": ["In the calculated order, spins are parallel out to 4.78 Å, and opposed in all of the Fe2–Fe2 pairs at 5.73 Å and in none at 5.90 Å. An element's sites are numbered as they come in the structure. The real crystal's pattern can be another.", "It isn't an altermagnet, since a translation takes one spin's atoms to the other's, which makes the two spins' bands the same at every k-point. None of the orders that were searched is one."]}}